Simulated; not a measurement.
{"material": "amorphous SiO₂/largely crystalline HfO₂ with an oxide layer of 75% Dy and 25% Sm", "family": "dipole layers between amorphous silica and largely crystalline hafnia", "design": {"dopant": "Dy", "codopant": "Sm", "share": 25}, "added_cations_1e14_per_cm2": {"Dy": 5.44, "Sm": 1.81}, "method": "Learned potentials made this structure. NEP89 quenched the two films, and PET-MAD relaxed them, and then, with every mass set to 25 u, melted the middle of the stack at 5000 K, held it at 3200 K for 4.5 ps, cooled it to 1400 K in 9 ps and then to 100 K, and relaxed it. r²SCAN in our DFT code at 500 eV (PAW, Γ point, dipole correction) then relaxed it for up to 12 steps, towards 0.12 eV/Å. Atoms tagged 0 stayed where the potentials put them, and those tagged 2 moved as one body. The undoped stacks' and crystalline oxides' values were calculated beforehand in our DFT code, with the same PAW files. A threshold shift is the vacuum step of a blank, which is the same stack with a layer of HfO₂, less this stack's. The learned potential is poor for open 4f shells, so it melted Y in place of Dy, and only the DFT relaxation tells the two apart. There Dy is trivalent, with its 4f electrons held in the core, so their levels are left out of the gap. The learned potential is poor for open 4f shells, so it melted Y in place of Sm, and only the DFT relaxation tells the two apart. There Sm is trivalent, with its 4f electrons held in the core, so their levels are left out of the gap.", "check_against_measurements": {"summary": "This method missed its check against measured shifts twice. At first, against the stack with no layer, only three of La, Al, Y, Mg and Sc had the right sign, where four were asked. The blank was brought in after that, and Ti, Ta, Sr and three lanthanides were tried, the last with Y standing in for them in the melt. Differences between layers were then 0.32 V off (root mean square), where 0.25 was allowed and predicting no change gives 0.44. Against the blank, ten of the 11 shifts were too negative, and two of the three measured as positive weren't reproduced. The most negative shift was about twice the largest reported for it, and for the four new elements with negative measured shifts, differences were no better than predicting none. So the check supports a large change's direction, and not its size. Most measured doses are unknown, and two values are inferred from abstracts. The other elements, and the gap, thickness and energy, are unchecked.", "properties": {"threshold shift": {"bar": "missed, with differences between layers 0.32 V off, where 0.25 was allowed and predicting no change gives 0.44, and two of three measured positive shifts not reproduced", "least_change_taken_as_resolved": "0.75 V"}}}, "limits": "There is no silicon channel, gate metal or fixed charge, and the layer was put at the interface by hand. The potentials have no explicit long-range electrostatics. PET-MAD's energies favour large dipoles more than r²SCAN's do, so it probably exaggerates differences between layers. The slab's free faces can set its gap. The melt's height is fixed by an assumed volume for each oxide, which the added thickness mostly repeats.", "caution": "Some of these results are doubtful; see the notes after them.", "zero_of_the_shifts": "The blank only adds HfO₂ to HfO₂, which should shift nothing, yet its vacuum step lies 0.26 ± 0.05 V from that of the stack with no layer, for an unknown cause. So the zero of these shifts is unsure by about that much, and those from the blank were mostly more negative than the measured ones.", "cells": 128, "threshold_shift_V": {"mean": -0.396, "standard_error": 0.062}, "added_thickness_angstrom": {"mean": 2.58, "standard_error": 0.024}, "slab_gap_r2SCAN_plus_HSE06_opening_eV": {"mean": 5.0, "standard_error": 0.049}, "energy_per_cation_from_crystalline_oxide_eV": {"mean": -0.099, "standard_error": 0.029}, "single_cells_shifts_V": [-0.22, -1.01, -0.26, -0.36, 0.39, 0.08, -0.73, -1.03, -0.95, 0.68, -0.57, -1.12, -1.57, -1.18, -0.44, -0.15, -1.52, -0.82, 1.03, -0.41, -1.04, 0.44, -0.34, -1.15, -0.24, -0.09, -0.56, -0.18, -0.61, -0.02, -0.19, -0.99, 0.23, -0.35, 0.47, 0.16, -0.2, -0.34, -0.79, -0.28, -0.26, -0.69, 0.66, -1.45, -0.5, -0.43, -0.58, 0.72, -0.08, -0.45, -0.35, -0.38, -0.05, 0.19, -0.02, 1.09, -0.41, -0.92, -0.8, -0.67, -1.28, -0.19, -0.94, 0.39, -0.96, 0.14, -0.02, -1.45, -2.16, -1.48, -0.34, 0.27, 0.21, 0.68, -0.64, -1.59, -0.43, -0.47, 0.84, -0.77, 0.19, 0.03, -0.07, -1.5, -0.88, -1.26, -0.54, -1.19, -0.75, 0.19, -1.36, -0.34, 0.05, 0.93, -0.28, -0.34, -1.11, 0.46, -0.99, -0.15, -1.71, -2.24, -0.54, 0.41, 0.99, -1.27, 0.3, -1.26, -0.35, -1.8, 0.47, -0.94, -1.28, -0.13, 0.98, -0.33, -1.13, -0.64, 1.06, 0.63, -0.43, -0.07, -0.59, 0.19, -0.26, 0.68, -0.54, -0.19], "report": "Means over 128 cells, each ± its standard error. Learned potentials melted, quenched and relaxed them, and r²SCAN relaxed their middles further.\nThreshold shift from the blank: −0.40 ± 0.06 V. Single cells scatter by 0.70 V, with quartiles of −0.92, −0.35 and +0.03 V.\nThat is a dipole of −0.14 ± 0.02 D for each added cation, counted positive where the hafnia's side is positive.\nFrom the stack with no layer, the shift would be −0.13 ± 0.07 V. The check against measurements didn't settle which zero is better.\nFormal ionic charges on the same atoms, with no electronic screening, would give −0.39 ± 0.29 V from the blank.\nIn 4 of the cells, HSE06 at fixed atoms moves the shift by −0.00 ± 0.02 V. That isn't included.\nMeasured with Dy alone, in other stacks: about −0.25 V from a 1 nm cap, of which an unknown share reached the interface (Van Elshocht et al., Journal of Vacuum Science and Technology B 27, 209, 2009).\nNo measured shift was compared for Sm.\nDy: effective coordination number 5.3, with Dy–O bonds of 2.26 Å. Of its oxygens, 44% also bind Si and 59% Hf. Its depths have a standard deviation of 1.9 Å.\nSm: effective coordination number 5.4, with Sm–O bonds of 2.33 Å. Of its oxygens, 45% also bind Si and 54% Hf. Its depths have a standard deviation of 2.1 Å.\nAgainst the stack with no layer, Si–O–Si bridges change by −2.5 ± 0.2 a cell, and oxygens on just one Si by +5.0 ± 0.4. Against the blank, whose HfO₂ itself opens about two bridges, they change by −0.4 ± 0.2 and +0.9 ± 0.4.\nThickness added to the stack with no layer: +2.58 ± 0.02 Å. The melt was held 2.74 Å taller, by an assumed 37.8 Å³ for each added cation with its oxygen, so this thickness mostly repeats an input.\nGap of the whole slab: 5.00 ± 0.05 eV, against 5.09 in the blank. It is r²SCAN's mean of 3.97 eV, plus the 1.03 eV that HSE06 adds in 4 of the cells.\nIn r²SCAN the highest filled state lies 95% on O, with 28% in the two unmelted outer layers. In r²SCAN the lowest empty state lies 48% on O, 40% on Hf, 5% on Si, with 58% in the two unmelted outer layers. A state's shares are as our DFT code divides it among the atoms, and another division would give other shares.\nEnergy to take in a cation from Dy₂O₃ (space group 206, relaxed in r²SCAN in VASP) and Sm₂O₃ (space group 206, relaxed in r²SCAN in VASP): −0.10 ± 0.03 eV. It includes what the fast quench leaves in the glass.\nThe learned potential is poor for open 4f shells, so it melted Y in place of Dy, and only the DFT relaxation tells the two apart. There Dy is trivalent, with its 4f electrons held in the core, so their levels are left out of the gap.\nThe learned potential is poor for open 4f shells, so it melted Y in place of Sm, and only the DFT relaxation tells the two apart. There Sm is trivalent, with its 4f electrons held in the core, so their levels are left out of the gap.\nr²SCAN's root mean square force on the melted atoms was 0.34 eV/Å before it relaxed them. The largest force left in a cell has a median of 0.11 eV/Å, and is at most 3.06.", "notes_on_the_results": {"known_limit": "Where our DFT code holds a lanthanide's 4f shell in the core, it uses pslibrary's PAW files with an added f projector. That projector was set by agreement with VASP, so a repeat in VASP isn't wholly independent. "}, "run_times": ["melt and quench of 2 cells with the learned potential PET-MAD, 64 runs (164 atoms): 2,102 to 5,793 s each on 4 vCPUs (AMD EPYC, Intel Xeon).", "r²SCAN relaxation in our DFT code, 128 runs (164 atoms): 162 to 1,256 s each on 16 vCPUs (AMD EPYC, Intel Xeon).", "HSE06 single point in our DFT code, 4 runs (164 atoms): 432 to 1,277 s each on 16 vCPUs (AMD EPYC, Intel Xeon)."]}